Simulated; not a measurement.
{"formula": "Li2CaNbF8", "space_group": "I-4", "property": "relaxed structure and formation energy", "method": {"name": "r²SCAN", "program": "dft", "known_error": "On oxides and halides in our tests, it missed measured formation enthalpies by 0.07 eV per atom and volumes by 1% on average. Its competing phases and elements may have used any of our builds. Put on one zero, their energies agreed within 0.13 meV per atom in nine of ten, but about one magnetic run in fifty ended in another state."}, "notes": ["A learned potential took the relaxation's first steps, and DFT finished it. No distortion of lower symmetry was looked for, except any that an order of spins or orbitals brings, so the crystal may be unstable against one.", "The hull is built from a list of measured and predicted phases of these elements, in the same method. Most of those were relaxed by a learned potential and then loosely by DFT, which in a few left the potential's cell as it was.", "In our tests the cohesive energies of 22 transition metals missed by 0.4 eV per atom on average, and a compound carries its elements' errors in proportion.", "A label such as Li1 counts that element's sites, in the structure's order.", "The formation energy is relative to bcc Li, fcc Ca, bcc Nb and F₂ molecules.", "Our list of phases has no other structure of this formula, so none was compared.", "r²SCAN can choose the wrong magnetic order, or give one to a crystal that really has none."], "caution": "Some of these results are doubtful; see the notes after them.", "values": {"formation_energy_eV_per_atom": -3.524, "energy_above_hull_meV_per_atom": 0, "cohesive_energy_eV_per_atom": 5.08, "band_gap_eV": 1.62, "gap_is_direct": false, "least_direct_gap_eV": 1.65, "density_g_per_cm3": 3.69, "volume_Å3_per_atom": 11.19, "magnetic_order": "ferromagnetic", "kind_of_order_is_decided_in_this_method": false, "net_moment_μB_per_formula_unit": 1.0, "dimensions_of_bonding": 3, "is_polar": false, "nearest_neighbours_Å": {"Li–F": 1.88, "Nb–F": 2.09, "Ca–F": 2.31}, "neighbours": {"Li1": "4 F at 1.90 Å [LiF₄ tetrahedron, angles 104 to 121°]", "Li2": "4 F at 1.88 Å [LiF₄, with angles of 99 and 132°]", "Ca": "8 F (4 at 2.31 and 4 at 2.34 Å) [CaF₈ triangular dodecahedron]", "Nb": "8 F at 2.09 Å [NbF₈ triangular dodecahedron]", "F1": "1 Li at 1.90 Å, 1 Nb at 2.09 Å and 1 Ca at 2.31 Å", "F2": "1 Li at 1.88 Å, 1 Nb at 2.09 Å and 1 Ca at 2.34 Å"}, "shortest_distances_of_other_pairs_Å": {"Li–Ca": 3.6, "Li–Nb": 3.6, "Li–Li": 3.63, "Ca–Nb": 3.63}, "lowest_mixture_of_other_formulas": [{"formula": "LiNbF6", "space_group": "R-3", "share_of_atoms": 0.4, "formation_energy_eV_per_atom": -3.381, "structure_is_from": "the Materials Project"}, {"formula": "CaF2", "space_group": "Fm-3m", "share_of_atoms": 0.25, "formation_energy_eV_per_atom": -4.245, "structure_is_from": "the Materials Project"}, {"formula": "LiF", "space_group": "Fm-3m", "share_of_atoms": 0.233, "formation_energy_eV_per_atom": -3.171, "structure_is_from": "the Materials Project"}, {"formula": "Nb2F5", "space_group": "Im-3m", "share_of_atoms": 0.117, "formation_energy_eV_per_atom": -3.022, "structure_is_from": "the Materials Project"}], "energy_above_that_mixture_meV_per_atom": -18}, "structure": {"cell": {"a": 5.092, "c": 10.363}, "sites": [["Li", "2a", 0, 0, 0], ["Li", "2c", 0, 0.5, 0.25], ["Ca", "2b", 0, 0, 0.5], ["Nb", "2d", 0, 0.5, 0.75], ["F", "8g", 0.1415, 0.2923, 0.9093], ["F", "8g", 0.1846, 0.7826, 0.3234]], "relaxed_in": "r²SCAN", "before_relaxation": {"source": "a calculated one from the Open Quantum Materials Database", "space_group": "I-4", "cell": {"a": 4.99, "c": 10.256}, "sites": [["Li", "2a", 0, 0, 0], ["Li", "2c", 0, 0.5, 0.25], ["Ca", "2b", 0, 0, 0.5], ["Nb", "2d", 0, 0.5, 0.75], ["F", "8g", 0.1437, 0.2866, 0.9106], ["F", "8g", 0.1797, 0.7782, 0.3258]]}}, "notes_on_the_results": {"notes": ["The lowest orders that were compared lie within 1 meV per magnetic atom of each other, so in this method the crystal would order only below about 10 K, if at all, unless other pairs of spins couple more strongly.", "Through its 4 F, each Li shares corners with 4 Ca and 4 Nb. Through its 8 F, Ca shares edges with 4 Nb, and corners with 8 Li. Through its 8 F, Nb shares edges with 4 Ca, and corners with 8 Li.", "The magnetic order is undecided, since the lowest states are too close to rank with confidence.", "The gap depends on the order: in r²SCAN and on the same k-points, another state, with opposed spins and no net moment, has a gap that is 0.09 eV wider.", "The band gap is indirect, from Γ to the zone-boundary point k = (0.5, 0.5, 0). Both edges of the gap belong to the majority spin. The least direct gap within one spin lies at the zone-boundary point k = (0.5, 0.5, 0). Here k is in the reciprocal axes of the conventional cell.", "Without a U, the gap in r²SCAN of a compound with moments on an open d shell can be several times too narrow."]}, "run_times": {"relaxation_and_ground_state": ["The learned potential PET-MAD, first guess at the structure, which DFT may not use (12 atoms): 19 s on 4 vCPUs (AMD EPYC).", "r²SCAN single point, 7 runs: from 3 s (12 atoms, 4×4×4 k-mesh, light settings) to 24 s (12 atoms, 288 k-points, spin-polarised) on 4 vCPUs, summing to 76 s.", "r²SCAN single point, 2 runs (24 atoms, spin-polarised): 10 s (32 k-points, light settings) and 23 s (144 k-points) on 16 vCPUs (Intel Xeon).", "r²SCAN relaxation (12 atoms, 75 k-points, spin-polarised, 6 steps): 8 s on 16 vCPUs (Intel Xeon).", "r²SCAN single point with band energies (12 atoms, 288 k-points, bands at 81 k-points, spin-polarised): 17 s on 16 vCPUs (Intel Xeon).", "r²SCAN single point with band energies (12 atoms, 288 k-points, bands at 8 k-points, spin-polarised): 13 s on 4 vCPUs (AMD EPYC).", "Together these used 23 vCPU-minutes."]}}